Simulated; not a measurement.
{"formula": "YCo2Al2", "space_group": "I4/mmm", "property": "magnetic moments under pressure", "method": {"name": "r²SCAN, from cells of slightly less and more volume with the shape and atoms relaxed, at 0 K", "program": "dft", "known_error": "In our tests of r²SCAN on three strongly magnetic metals, the net moment's fall with pressure was within 12% of the measured one in two of them, but three times too small in YFe₂, and in 29 crystals whose d ln m/d ln V was 1 or more, another meta-GGA found no magnetic order in half, and typically differed by a factor of two in the rest."}, "notes": ["The remaining notes are on the crystal's structure and ground state.", "r²SCAN puts the magnetic metals Cr, Fe and Co too low in energy beside many of their compounds, so one that has been made can seem unstable, most of all where that element is among its competing phases.", "r²SCAN can give a metal moments that are too large, or that the real one lacks, and can choose the wrong order."], "caution": "The crystal's structure or ground state is in some doubt; see the notes after the results.", "values": {"log_moment_slope_with_log_volume": null, "hydrostatic_bulk_modulus_GPa": null}, "structure": {"cell": {"a": 4.032, "c": 9.936}, "sites": [["Y", "2a", 0, 0, 0], ["Co", "4e", 0, 0, 0.3908], ["Al", "4d", 0, 0.5, 0.25]], "relaxed_in": "r²SCAN", "starting_structure": "a calculated one from the Alexandria database"}, "ground_state": {"method": "r²SCAN", "program": "dft", "energy_above_hull_meV_per_atom": 110, "magnetic_order": "antiferromagnetic"}, "notes_on_the_results": {"notes": ["Under pressure the cell shears or folds, by up to 5.4%, so no slope is given.", "The remaining notes are on the crystal's structure and ground state.", "In its magnetic order, a distortion strains the crystal by up to 0.8%, which is averaged out in the structure that is given."]}, "run_times": {"this_property": ["r²SCAN relaxation in a fixed cell, 4 runs (20 atoms, 288 k-points, spin-polarised): from 43 s (2 steps) to 93 s (4 steps) on 16 vCPUs (Intel Xeon), summing to 4.3 min."]}}